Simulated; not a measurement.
{"formula": "Cs2IrBrCl5", "space_group": "I4mm", "property": "band gap", "method": {"name": "HSE06, without phonons or spin–orbit coupling", "program": "The DFT code (and the DFT code for the ground state's spin–orbit coupling)", "known_error": "In our one test on a magnet of a 4d or 5d metal HSE06's gap was about 2 eV wider than the measured one, and in 44 magnetic insulators of 3d metals it missed by 0.7 eV on average."}, "notes": ["Whether the gap is direct is judged in the zone of the magnetic cell, which is twice as large as the crystal's primitive cell and folds its bands.", "HSE06 with spin–orbit coupling isn't set up here for magnets.", "Spin–orbit coupling, which is left out, may change this gap.", "An atomic sphere holds only a third to three quarters of a 4d or 5d ion's spin.", "The remaining notes are on the crystal's structure and ground state.", "The ground state's two gaps alone don't show whether spin–orbit coupling has inverted the bands.", "The magnetic orders were compared without spin–orbit coupling, which is strong on Ir, and can change which is lowest.", "r²SCAN+rVV10 can choose the wrong magnetic order, or give one to a crystal that really has none."], "caution": "The crystal's structure or ground state is in some doubt; see the notes after the results.", "structure": {"cell": {"a": 7.3, "c": 9.933}, "sites": [["Cs", "4b", 0, 0.5, 0], ["Ir", "2a", 0, 0, 0.2494], ["Br", "2a", 0, 0, 0.001], ["Cl", "2a", 0, 0, 0.4848], ["Cl", "8c", 0.2266, 0.2266, 0.2498]], "relaxed_in": "r²SCAN+rVV10", "starting_structure": "a calculated one from the Alexandria database"}, "values": {"band_gap_eV": 1.29, "gap_type": "indirect", "least_direct_gap_eV": 1.38, "band_gap_with_spin_orbit_eV": null, "sizes_of_the_largest_moments_within_atomic_spheres_μB": {"Ir": 0.61}}, "ground_state": {"method": "r²SCAN+rVV10", "program": "The DFT code, and the DFT code for spin–orbit coupling, in r²SCAN's locally collinear form", "energy_above_hull_meV_per_atom": null, "band_gap_eV": 0.19, "band_gap_with_spin_orbit_eV": 0.42, "magnetic_order": "antiferromagnetic", "kind_of_order_is_decided_in_this_method": false}, "notes_on_the_results": {"notes": ["The remaining notes are on the crystal's structure and ground state.", "The magnetic order is undecided, since the lowest states are too close to rank with confidence.", "In its magnetic order, a distortion strains the crystal by up to 0.4%, which is averaged out in the structure that is given.", "Spin–orbit coupling takes the ground state's largest spin moment from 0.55 to 0.16 μB.", "The two runs' gaps are 0.42 eV with the coupling and 0.20 eV without it. The gap with the coupling is given as it stands, so its difference from the ground state's own gap includes the change of PAW data.", "With spin–orbit coupling, Ir's spin density can point many ways within each atom, and r²SCAN has no unique form for that. The run with it takes the locally collinear form, which follows the spin's direction at each point. The gap and Ir's spin can depend strongly on that choice, and on the code. The projected form, which is the DFT code's default and takes only the spin along one axis, tends to give narrower gaps, and the multicollinear form wider ones. None is known to be the most accurate."]}, "run_times": {"this_property": ["HSE06 single point with band energies, 2 runs (18 atoms, 18 k-points, bands at 5 k-points, spin-polarised): 1.8 to 3.0 min each on 16 vCPUs (Intel Xeon)."]}}